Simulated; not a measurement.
{"formula": "Bi2NiInO6", "space_group": "Pc", "property": "effective masses", "method": {"name": "r²SCAN+U without spin–orbit coupling or phonons, as the bare bands' conductivity masses, averaged over each edge's carriers at 300 K", "program": "The DFT code and BoltzTraP2 26.3.1"}, "notes": ["A carrier's mass is the harmonic mean over directions.", "The distance to the next band is the least at one k-point, among the states within 0.1 eV of the edge.", "The moments are held in their order, which a real crystal may have lost at 300 K. Another order, even of nearly the same energy, can halve or double a heavy mass.", "These masses can depend strongly on the U, and with the same U two codes differed by a quarter in one of our tests. Real carriers in such a crystal may hop as small polarons, which are left out.", "Coordinates of k are in the reciprocal axes of the conventional cell.", "The remaining notes are on the crystal's structure and ground state.", "In our tests on oxides of divalent Mn or Ni, the gap in r²SCAN with a U was mostly too narrow, by up to 1.8 eV.", "r²SCAN+U can choose the wrong magnetic order, or give one to a crystal that really has none."], "caution": "Some of these results are doubtful; see the notes after them.", "structure": {"cell": {"a": 5.467, "b": 5.913, "c": 9.606, "beta": 124.46}, "sites": [["Bi", "2a", 0, 0.1953, 0], ["Bi", "2a", 0.4476, 0.2959, 0.4679], ["Ni", "2a", 0.714, 0.2549, 0.2253], ["In", "2a", 0.2167, 0.2475, 0.729], ["O", "2a", 0.0796, 0.0822, 0.2632], ["O", "2a", 0.3399, 0.4296, 0.1813], ["O", "2a", 0.4381, 0.0315, 0.6442], ["O", "2a", 0.6042, 0.3005, 0.9833], ["O", "2a", 0.8325, 0.1877, 0.4674], ["O", "2a", 0.9456, 0.4255, 0.7933]], "relaxed_in": "r²SCAN+U (U = 2.4 eV on Ni)", "starting_structure": "a calculated one from the Alexandria database"}, "values": {"electron_mass_mₑ": 4.4, "electron_masses_by_direction_mₑ": {"at 14° from a": 3.1, "at 14° from the normal to the ab plane": 4.3, "along b": 7.9}, "electron_density_of_states_mass_mₑ": 3.7, "effective_density_of_conduction_states_at_300_K_per_cm3": 1.8e+20, "conduction_bottom_at": "zone-boundary point k = (0.5, 0, −0.5)", "distance_to_the_next_conduction_band_of_its_spin_eV": 2.58, "hole_mass_mₑ": 5.1, "hole_masses_by_direction_mₑ": {"normal to the ab plane": 3.3, "along b": 5.0, "along a": 11}, "hole_density_of_states_mass_mₑ": 7.7, "effective_density_of_valence_states_at_300_K_per_cm3": 5.4e+20, "valence_top_at": "zone-boundary point k = (0.5, 0, 0)", "distance_to_the_next_valence_band_of_its_spin_eV": 0.18}, "ground_state": {"method": "r²SCAN+U", "program": "dft", "energy_above_hull_meV_per_atom": 81, "magnetic_order": "antiferromagnetic"}, "notes_on_the_results": {"notes": ["The gap of these bands, 0.38 eV, is well under HSE06's, 1.04, but HSE06 can overstate the gaps of such compounds, so either may be the nearer.", "The real crystal may be a metal, without these band edges.", "The remaining notes are on the crystal's structure and ground state.", "The crystal's relaxation began in space group P2_1/c with 20 atoms in the primitive cell, and didn't keep that symmetry.", "Against the structure on which the magnetic orders were first compared, the lowest one's relaxation shifts atoms by up to 0.18 Å."], "on_the_method": {"known_error": "We have no test on magnets or on bands as narrow as its electrons' and holes', whose masses depend strongly on the functional and the U, and whose real carriers often hop as small polarons."}}, "run_times": {"this_property": ["r²SCAN+U single point with band energies, 5 runs (20 atoms, 150 k-points, spin-polarised): from 57 s (bands at 101 k-points) to 2.4 min (bands at 320 k-points) on 16 vCPUs (AMD EPYC), summing to 9.1 min.", "BoltzTraP2, band interpolation and Boltzmann transport (20 atoms, 8 bands, 619 irreducible k-points): 10 s on 4 vCPUs (AMD EPYC).", "Together these used 2.4 vCPU-hours."]}}